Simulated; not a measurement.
{"formula": "PtTiSe4", "space_group": "P2/m", "property": "band gap", "method": {"name": "HSE06, without phonons or spin–orbit coupling, but for the values that name the coupling", "program": "dft", "known_error": "In our tests on nine compounds of Pd, Pt or Ir without moments, none an oxide, fluoride or chloride, HSE06 missed the measured gap by 0.3 eV on average, either way."}, "notes": ["HSE06's band edges were sought on its k-mesh, at points where the ground state's bands lie at or near their edges, and where its own levels pointed to a narrower gap. So a place that symmetry doesn't fix is usually taken from those bands, and is only rough.", "The change that spin–orbit coupling makes to the gap is from HSE06 made self-consistent with it.", "Coordinates of k are in the reciprocal axes of the conventional cell."], "values": {"band_gap_eV": 0.46, "gap_type": "indirect", "valence_top_at": "Γ", "conduction_bottom_at": "near k = (0.22, 0.24, 0.15)", "least_direct_gap_eV": 0.63, "least_direct_gap_at": "Γ", "band_gap_with_spin_orbit_eV": 0.37, "least_direct_gap_with_spin_orbit_eV": 0.51}, "structure": {"cell": {"a": 6.111, "b": 3.64, "c": 5.97, "beta": 91.2}, "sites": [["Pt", "1a", 0, 0, 0], ["Ti", "1e", 0.5, 0.5, 0], ["Se", "2m", 0.3298, 0, 0.7473], ["Se", "2n", 0.1617, 0.5, 0.2431]], "relaxed_in": "r²SCAN+rVV10", "starting_structure": "a calculated one from the Alexandria database"}, "ground_state": {"method": "r²SCAN+rVV10", "program": "dft", "energy_above_hull_meV_per_atom": 77, "band_gap_eV": 0.1, "band_gap_with_spin_orbit_eV": 0.0, "magnetic_order": "none"}, "notes_on_the_results": {"notes": ["The remaining notes are on the crystal's structure and ground state.", "Spin–orbit coupling takes the ground state's density of states at the Fermi level from 0.00 to 0.04 per eV per atom."]}, "run_times": {"this_property": ["HSE06 single point with band energies, 4 runs (6 atoms): from 16 s (108 k-points, bands at 5 k-points) to 24 s (108 k-points, bands at 9 k-points) on 16 vCPUs, summing to 82 s.", "HSE06 single point, 2 runs (6 atoms): 15 s (108 k-points) and 16 s (128 k-points) on 16 vCPUs (AMD EPYC).", "HSE06+SOC single point with band energies, 2 runs (6 atoms, 108 k-points): 68 s (bands at 1 k-point) and 3.5 min (bands at 5 k-points) on 16 vCPUs.", "Together these used 1.7 vCPU-hours."]}}